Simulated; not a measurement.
{"material": "amorphous SiO₂/largely crystalline HfO₂ with an oxide layer of Sn, at 3.6×10¹⁴ cations/cm²", "family": "thinner and thicker dipole layers between amorphous silica and largely crystalline hafnia", "design": {"dopant": "Sn", "codopant": null, "share": 50, "cations": 4}, "added_cations_1e14_per_cm2": {"Sn": 3.63}, "method": "Learned potentials made this structure. NEP89 quenched the two films, and PET-MAD relaxed them, and then, with every mass set to 25 u, melted the middle of the stack at 5000 K, held it at 3200 K for 4.5 ps, cooled it to 1400 K in 9 ps and then to 100 K, and relaxed it. r²SCAN at 500 eV (PAW, Γ point, dipole correction) then relaxed it for up to 12 steps, towards 0.12 eV/Å. Atoms tagged 0 stayed where the potentials put them, and those tagged 2 moved as one body. The undoped stacks' and crystalline oxides' values were calculated beforehand in the DFT code, with the same PAW files. A threshold shift is the vacuum step of a blank, which is the same stack with a layer of HfO₂, less this stack's. The blank's layer has as many cations as this one. What HSE06 adds to the blank is taken from a blank with eight. No cell was tested for whether bonds still join the silica to the hafnia.", "check_against_measurements": "At this dose the method failed its check. With La, Al and Y, mean shifts from the blank were 0.165 V off, where predicting no shift gives 0.166, though the three came out in the measured order. From the stack with no layer, which wasn't the check's zero, they were 0.05 V off. The measured values were interpolated or scaled from other doses, and the other elements and quantities are unchecked at this one. No measured shift was compared for Sn.", "limits": "There is no silicon channel, gate metal or fixed charge, and the layer was put at the interface by hand. The potentials have no explicit long-range electrostatics. PET-MAD's energies favour large dipoles more than r²SCAN's do, so it probably exaggerates differences between layers. The slab's free faces can set its gap. The melt's height is fixed by an assumed volume for each oxide, which the added thickness mostly repeats.", "note": "This is one small glass. Its step scatters from glass to glass by 0.6 to 1.2 V, depending on the layer, so only the mean of many is a prediction. A state's shares are as the DFT code divides it among the atoms, and another division would give other shares.", "zero_of_the_shifts": "The blank only adds HfO₂ to HfO₂, which should shift nothing, yet its vacuum step lies 0.21 ± 0.05 V from that of the stack with no layer, for an unknown cause. So the zero of these shifts is unsure by about that much, and those from the blank were mostly more negative than the measured ones. This layer's mean shift is negative from the blank and positive from the stack with no layer, so the calculation doesn't show which way it moves a threshold.", "threshold_shift_of_all_cells_V": {"mean": -0.082, "standard_error": 0.066, "cells": 118, "mean_from_the_stack_with_no_layer": 0.111}, "r2SCAN": {"vacuum_step_hafnia_less_silica_eV": -0.063, "slab_gap_eV": 1.07, "highest_filled_state_shares": {"O": 0.96, "Si": 0.0, "Hf": 0.04, "Sn": 0.0}, "lowest_empty_state_shares": {"O": 0.55, "Si": 0.06, "Hf": 0.01, "Sn": 0.39}, "threshold_shift_V": -0.936, "largest_force_left_eV_per_angstrom": 1.593, "dopants": {"Sn": {"effective_coordination_number": 4.58, "oxygen_bond_angstrom": 2.032, "share_of_its_oxygens_on_Si": 0.41, "share_of_its_oxygens_on_Hf": 0.65}}, "Si_O_Si_bridges": 41, "oxygens_on_one_Si": 14, "O_O_bonds": 0}, "structure_from_the_learned_potentials": {"cell_angstrom": [10.5, 10.5, 28.0], "elements": "O O Si O O O O Si Si O O Si O O O Si O O Si Si Si O O Si O O O Si O O Si Si O O O O O Si Si O O O Si Si O O Si O O Si O O O O O O O O O Si O Si Si O O O O Si Si O O Si O Hf O Hf O Hf Hf O O Hf Hf O O O O Hf O O O O O O O Hf O Hf O Hf O Hf O O Hf O O Hf O O O Hf O Hf O O O O O Hf O O O Hf O O O O Hf Hf O Hf Hf Hf O O O Hf O O O O O Hf O O O O O Sn Sn O O Sn O Sn", "tags": "011101000101001110010010000011001100010010101110111010100001101011110111112211121121222211222112111112122111222222221111121112121221121222211222111111111111", "positions_angstrom": [[2.293, 9.936, 7.178], [7.828, 0.634, 9.956], [5.345, 7.536, 11.908], [2.945, 5.405, 10.912], [10.026, 10.475, 7.383], [9.668, 8.687, 11.515], [7.614, 9.796, 6.074], [3.198, 8.731, 6.584], [0.568, 2.601, 8.651], [9.06, 5.38, 17.629], [9.346, 1.275, 5.286], [4.507, 10.429, 11.942], [1.461, 1.271, 8.659], [9.196, 4.045, 5.418], [5.936, 4.537, 11.824], [7.125, 6.7, 9.473], [6.643, 7.819, 12.808], [6.15, 9.936, 8.23], [1.002, 10.329, 8.078], [7.478, 4.495, 11.441], [3.392, 6.002, 7.46], [3.493, 7.612, 7.737], [8.401, 5.27, 12.525], [0.441, 7.893, 5.784], [5.853, 1.203, 6.268], [0.282, 7.858, 7.425], [1.754, 5.787, 7.526], [6.083, 5.442, 6.726], [8.382, 7.82, 9.347], [5.284, 0.314, 10.581], [0.398, 6.431, 8.235], [9.341, 2.633, 6.207], [7.757, 5.332, 10.077], [4.0, 3.355, 10.741], [2.081, 8.043, 5.512], [0.166, 2.857, 7.109], [4.703, 9.292, 6.102], [3.03, 4.225, 9.78], [6.062, 10.117, 6.614], [10.09, 9.16, 5.202], [3.87, 4.029, 13.349], [6.029, 2.026, 8.729], [9.205, 5.583, 13.858], [9.2, 10.286, 5.978], [0.43, 9.436, 9.389], [1.556, 3.722, 9.281], [2.106, 7.956, 16.664], [9.614, 5.577, 7.64], [7.131, 3.835, 16.807], [4.254, 4.704, 11.887], [9.766, 2.435, 9.569], [6.267, 6.156, 8.168], [5.948, 7.306, 10.404], [4.55, 5.86, 6.259], [3.042, 0.589, 11.883], [10.116, 6.56, 5.272], [7.469, 5.895, 5.952], [5.995, 3.833, 6.729], [8.076, 2.392, 7.187], [6.305, 0.575, 9.407], [4.43, 6.346, 12.5], [9.087, 5.544, 6.063], [8.79, 1.751, 10.65], [3.85, 4.76, 8.43], [4.737, 0.064, 17.0], [6.366, 4.398, 19.232], [4.34, 8.812, 11.911], [9.883, 8.277, 9.96], [6.465, 2.39, 7.211], [7.968, 2.955, 11.328], [0.25, 6.856, 9.775], [9.741, 9.98, 12.542], [4.241, 2.746, 18.22], [4.654, 4.916, 18.296], [4.67, 0.521, 20.788], [8.162, 1.783, 22.367], [9.05, 4.38, 14.964], [0.815, 5.167, 18.168], [8.164, 3.702, 18.598], [6.408, 2.934, 22.796], [6.352, 9.651, 18.869], [8.043, 0.376, 18.369], [9.908, 4.369, 21.265], [7.469, 8.039, 16.524], [4.669, 5.771, 20.783], [9.914, 0.492, 22.741], [1.158, 0.526, 20.784], [4.664, 7.03, 22.364], [6.666, 2.467, 14.461], [1.506, 9.445, 16.916], [9.917, 8.184, 22.794], [8.165, 8.499, 20.981], [4.666, 8.498, 20.976], [2.716, 4.77, 18.938], [9.001, 2.082, 17.657], [4.662, 1.783, 22.367], [0.717, 10.035, 13.218], [5.509, 8.523, 17.189], [3.083, 10.107, 19.21], [7.435, 8.458, 14.437], [6.727, 1.769, 18.915], [1.159, 1.784, 22.366], [0.324, 5.529, 13.65], [1.158, 3.25, 20.975], [1.161, 7.034, 22.361], [1.173, 6.97, 17.586], [10.06, 4.015, 19.285], [2.823, 2.829, 16.661], [6.418, 0.493, 22.739], [4.661, 3.245, 20.972], [2.911, 5.741, 22.726], [9.914, 9.621, 21.268], [8.157, 5.776, 20.784], [2.91, 4.364, 21.262], [8.159, 3.25, 20.977], [1.153, 5.774, 20.781], [5.286, 0.388, 13.258], [5.869, 6.443, 17.615], [1.228, 4.177, 16.44], [7.564, 5.984, 16.43], [3.645, 7.857, 17.209], [2.912, 8.181, 22.792], [8.745, 6.894, 14.679], [5.624, 0.692, 15.19], [1.663, 1.797, 17.872], [6.412, 5.741, 22.74], [9.851, 1.965, 14.79], [6.412, 8.183, 22.798], [1.27, 0.05, 18.515], [6.417, 9.616, 21.27], [8.169, 0.526, 20.786], [4.844, 0.954, 18.767], [0.511, 3.54, 14.521], [6.41, 4.368, 21.267], [4.059, 4.588, 16.402], [9.909, 2.935, 22.794], [2.912, 0.492, 22.735], [8.163, 7.031, 22.368], [2.91, 2.933, 22.792], [9.814, 10.049, 19.034], [6.397, 5.57, 14.857], [1.164, 8.501, 20.97], [9.908, 5.742, 22.736], [2.915, 9.617, 21.267], [2.052, 7.52, 15.114], [7.412, 0.569, 16.306], [4.405, 2.226, 15.506], [0.942, 2.955, 12.664], [8.596, 9.823, 13.658], [8.224, 2.45, 15.713], [1.717, 1.237, 13.109], [1.97, 2.073, 14.934], [9.616, 0.886, 11.735], [5.252, 3.988, 14.782], [5.647, 9.083, 15.201], [1.879, 7.147, 13.159]]}, "structure_after_r2SCAN": {"cell_angstrom": [10.5, 10.5, 28.0], "elements": "O O Si O O O O Si Si O O Si O O O Si O O Si Si Si O O Si O O O Si O O Si Si O O O O O Si Si O O O Si Si O O Si O O Si O O O O O O O O O Si O Si Si O O O O Si Si O O Si O Hf O Hf O Hf Hf O O Hf Hf O O O O Hf O O O O O O O Hf O Hf O Hf O Hf O O Hf O O Hf O O O Hf O Hf O O O O O Hf O O O Hf O O O O Hf Hf O Hf Hf Hf O O O Hf O O O O O Hf O O O O O Sn Sn O O Sn O Sn", "tags": "011101000101001110010010000011001100010010101110111010100001101011110111112211121121222211222112111112122111222222221111121112121221121222211222111111111111", "positions_angstrom": [[2.293, 9.936, 7.178], [7.878, 0.602, 9.91], [5.466, 7.54, 11.846], [2.851, 5.293, 11.116], [10.026, 10.475, 7.383], [9.706, 8.598, 11.495], [7.614, 9.796, 6.074], [3.198, 8.731, 6.584], [0.568, 2.601, 8.651], [9.112, 5.009, 17.523], [9.346, 1.275, 5.286], [4.338, 10.28, 11.742], [1.461, 1.271, 8.659], [9.196, 4.045, 5.418], [6.183, 4.412, 11.852], [7.224, 6.613, 9.424], [6.704, 7.883, 12.776], [6.15, 9.936, 8.23], [1.002, 10.329, 8.078], [7.714, 4.414, 11.371], [3.392, 6.002, 7.46], [3.493, 7.612, 7.737], [8.68, 5.247, 12.336], [0.441, 7.893, 5.784], [5.853, 1.203, 6.268], [0.282, 7.858, 7.425], [1.754, 5.787, 7.526], [6.083, 5.442, 6.726], [8.445, 7.748, 9.317], [5.388, 0.286, 10.626], [0.398, 6.431, 8.235], [9.341, 2.633, 6.207], [7.827, 5.204, 9.974], [4.195, 3.435, 10.59], [2.081, 8.043, 5.512], [0.166, 2.857, 7.109], [4.703, 9.292, 6.102], [3.016, 4.248, 9.792], [6.062, 10.117, 6.614], [10.09, 9.16, 5.202], [3.998, 4.074, 13.292], [6.029, 2.026, 8.729], [9.488, 5.579, 13.666], [9.2, 10.286, 5.978], [0.456, 9.415, 9.379], [1.575, 3.704, 9.326], [2.301, 7.482, 16.297], [9.614, 5.577, 7.64], [7.29, 3.399, 16.459], [4.607, 4.55, 11.802], [9.765, 2.457, 9.547], [6.267, 6.156, 8.168], [6.057, 7.161, 10.401], [4.55, 5.86, 6.259], [2.905, 0.466, 11.465], [10.116, 6.56, 5.272], [7.469, 5.895, 5.952], [5.995, 3.833, 6.729], [8.076, 2.392, 7.187], [6.342, 0.573, 9.393], [4.58, 6.242, 12.395], [9.087, 5.544, 6.063], [8.878, 1.658, 10.622], [3.85, 4.76, 8.43], [4.746, -0.365, 16.843], [6.453, 3.89, 18.939], [4.307, 8.658, 11.662], [9.936, 8.241, 9.943], [6.465, 2.39, 7.211], [8.113, 2.853, 11.386], [0.316, 6.826, 9.781], [9.852, 9.898, 12.482], [4.385, 2.393, 18.034], [4.765, 4.604, 18.166], [4.73, -0.085, 20.502], [8.222, 1.177, 22.08], [9.258, 4.404, 14.782], [0.835, 4.818, 18.084], [8.244, 3.212, 18.323], [6.468, 2.328, 22.509], [6.418, 9.128, 18.657], [8.12, -0.209, 18.251], [9.968, 3.763, 20.978], [7.611, 7.713, 16.409], [4.729, 5.165, 20.496], [9.975, -0.113, 22.455], [1.218, -0.079, 20.497], [4.724, 6.425, 22.078], [6.66, 1.967, 14.276], [1.691, 8.946, 16.576], [9.977, 7.578, 22.508], [8.225, 7.893, 20.694], [4.726, 7.892, 20.689], [2.745, 4.247, 18.609], [9.012, 1.486, 17.412], [4.722, 1.177, 22.081], [0.82, 9.923, 13.161], [5.586, 8.063, 16.998], [3.129, 9.478, 18.94], [7.614, 8.427, 14.441], [6.776, 1.247, 18.65], [1.219, 1.178, 22.079], [0.625, 5.376, 13.436], [1.219, 2.645, 20.688], [1.221, 6.428, 22.074], [1.286, 6.444, 17.027], [10.124, 3.43, 18.985], [2.851, 2.558, 16.634], [6.478, -0.113, 22.452], [4.722, 2.639, 20.686], [2.971, 5.135, 22.44], [9.974, 9.015, 20.981], [8.217, 5.171, 20.497], [2.97, 3.758, 20.975], [8.219, 2.644, 20.69], [1.213, 5.168, 20.494], [4.747, 0.168, 13.25], [6.068, 6.014, 17.402], [1.202, 3.799, 16.346], [7.786, 5.668, 16.196], [3.77, 7.276, 16.971], [2.972, 7.575, 22.506], [8.971, 6.889, 14.421], [5.49, 0.277, 15.067], [1.865, 1.278, 17.722], [6.472, 5.136, 22.454], [9.836, 1.72, 14.521], [6.472, 7.577, 22.511], [1.378, -0.491, 18.232], [6.477, 9.011, 20.983], [8.23, -0.08, 20.499], [4.88, 0.571, 18.574], [0.486, 3.262, 14.476], [6.47, 3.762, 20.98], [4.147, 4.322, 16.247], [9.969, 2.329, 22.508], [2.972, -0.114, 22.448], [8.223, 6.425, 22.082], [2.971, 2.327, 22.506], [9.911, 9.46, 18.739], [6.533, 5.24, 14.669], [1.224, 7.895, 20.684], [9.968, 5.137, 22.45], [2.975, 9.011, 20.981], [2.48, 7.23, 14.639], [7.438, -0.065, 15.964], [4.437, 1.948, 15.429], [1.136, 2.877, 12.617], [8.671, 9.825, 13.558], [8.213, 1.799, 15.521], [1.834, 1.09, 12.962], [2.009, 1.832, 14.83], [9.788, 0.778, 11.613], [5.484, 3.613, 14.87], [5.663, 8.674, 15.048], [2.561, 5.949, 13.138]]}, "run_times": ["melt and quench of 2 cells with the learned potential PET-MAD, 64 runs (156 atoms): 2,024 to 5,084 s each on 4 vCPUs (AMD EPYC, Intel Xeon).", "r²SCAN relaxation, 128 runs (156 atoms): 91 to 918 s each on 16 vCPUs (AMD EPYC, Intel Xeon).", "HSE06 single point, 4 runs (156 atoms): 401 to 711 s each on 16 vCPUs (AMD EPYC, Intel Xeon)."]}